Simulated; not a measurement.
{"formula": "ZnP2O6", "space_group": "C2/c", "property": "point defect", "of": {"defect": "S on O's site", "site": ["O", "8f", 0.125, 0.0734, 0.6578]}, "method": {"name": "r²SCAN supercell at one k-point, searched from several starting structures in PBEsol, relaxed in VASP, given its energies by single points in our DFT code, corrected for its size, and set against HSE06's band edges", "program": "VASP 6.6.1 for the supercells' structures, with our DFT code for their energies, our DFT code for the band edges and the permittivity, and pydefect 0.10.1 for the correction", "known_error": "This sort of defect wasn't checked systematically, but donors' levels deeper than 0.1 eV were 0.4 eV from measured ones on average, and anion vacancies' 0.6 eV; formation energies were 0.5 eV off for Schottky and Frenkel pairs, nearly all in halides, and a like calculation of neutral oxygen vacancies was 0.8 eV off. All those tests but the oxygen vacancies' had VASP's energies for the supercells, and not our DFT code's. The cells weren't relaxed again in our DFT code, which would usually change the energies only slightly. A capture's relaxation and emission peak are more sensitive to that."}, "notes": ["The remaining notes are on the crystal's structure and ground state.", "The gap in r²SCAN is typically 20 to 30% too narrow, by our tests."], "caution": "Some of these results are doubtful; see the notes after them.", "structure": {"cell": {"a": 9.752, "b": 8.874, "c": 4.982, "beta": 108.44}, "sites": [["Zn", "4e", 0, 0.117, 0.25], ["P", "8f", 0.2132, 0.4101, 0.241], ["O", "8f", 0.125, 0.0734, 0.6578], ["O", "8f", 0.148, 0.494, 0.4584], ["O", "8f", 0.1495, 0.2571, 0.191]], "relaxed_in": "r²SCAN", "starting_structure": "a measured one from the Crystallography Open Database"}, "values": {"host_band_gap_eV": 7.08, "stable_charges": [3, 2, 1, 0], "further_charges_may_be_stable": true, "transition_levels": [{"charges": "+3/+2", "above_valence_band_eV": 0.05, "below_conduction_band_eV": 7.03}, {"charges": "+2/+1", "above_valence_band_eV": 1.45, "below_conduction_band_eV": 5.63}, {"charges": "+1/0", "above_valence_band_eV": 1.69, "below_conduction_band_eV": 5.39}], "formation_energy_with_fermi_level_at_valence_band_top_eV": {"+4": null, "+3": -2.12, "+2": null, "+1": -0.62, "0": 1.07}, "formation_energy_with_fermi_level_in_mid_gap_eV": 1.07, "growth_for_these_energies": {"favours_the_defect": "most", "chemical_potentials_from_elements_at_0_K_eV": {"S": -0.03, "O": -2.76}, "in_equilibrium_with": ["solid P₂S₇ from the Materials Project", "solid P₄S₁₀ from the Materials Project", "solid Zn₄(P₂S₆)₃ from the Materials Project"]}, "unpaired_electrons": {"+3": 1, "+2": null, "+1": 1, "0": 0}, "capture_of_a_carrier": {"charge_before": 1, "captures": "electron", "zero_phonon_line_eV": 5.39, "relaxation_energy_eV": 1.22, "mean_phonon_energy_meV": 72, "huang_rhys_factor": 16.9, "classical_barrier_to_nonradiative_capture_eV": 3.56, "emission_peak_if_radiative_eV": 4.17, "emission_width_at_300_K_eV": 0.74}}, "ground_state": {"method": "r²SCAN", "program": "our DFT code", "energy_above_hull_meV_per_atom": 0, "magnetic_order": "none"}, "notes_on_the_results": {"notes": ["Charges from +4 to −2 were calculated, in a supercell of 72 atoms whose images lie 9.8 Å apart. There, at one mean-value k-point, away from Γ, VASP relaxed 25 defect structures with PBEsol, and then, with r²SCAN, the best at each charge that the defect held. A relaxation stops, often at its first step in the second functional, once it is predicted to gain under 4 meV more in the first or 8 meV in the second, and that gain is counted. One that runs out of steps may have up to 50 meV left. The size correction (after Kumagai and Oba) uses a static permittivity of 5.6 to 7.5 by axis. Of three sites it is on the one that is lowest at a charge of 0, by 0.11 and 0.43 eV in PBEsol. Its other charges were started only there, and on another site its levels may differ.", "Aligned by the mean electrostatic potential, HSE06's valence-band top lies 0.98 eV below r²SCAN's, and its conduction-band bottom 0.42 eV above r²SCAN's, whose gap is 5.68 eV with the supercell's settings. Unless it is said below, a deep level stays put while those edges move, so its depth changes by that edge's shift.", "The formation energies and levels are from single points in our DFT code with r²SCAN, at the same k-point, on the structures that VASP relaxed: the perfect cell's and the defect's at charges of +4, +3, +2, +1, 0, −1 and −2. The elements' energies are our DFT code's too, as the chemical potentials are. The structures, the spins, the orbitals that decide which states count and the relaxation that follows a capture are VASP's. So are r²SCAN's own gap and band edges above, and the energy by which the perfect crystal traps a carrier, which therefore compares only roughly with the energies here.", "At a charge of 0, it has 1 P at 1.96 Å and 2 Zn at 2.28 to 2.47 Å, where O had 1 P at 1.50 Å and 2 Zn at 2.05 to 2.22 Å, and lies 0.6 Å off the site. At a charge of +1, with one unpaired electron and 57% of the atoms' spin on one S, it has 1 P at 2.04 Å and 1 Zn at 2.36 Å, where O had 1 P at 1.50 Å and 1 Zn at 2.05 Å, and lies 0.7 Å off the site. At a charge of +2, it has 1 O at 1.77 Å and 1 P at 2.13 Å, where O had 1 P at 1.50 Å, and lies 1.4 Å off the site, and one O atom has moved 1.0 Å away from the defect's site. At a charge of −2, it has 1 P at 2.10 Å and 2 Zn at 2.22 to 2.32 Å, where O had 1 P at 1.50 Å and 2 Zn at 2.05 to 2.22 Å, and lies 0.5 Å off the site, and 3 O atoms have moved 0.7 to 0.9 Å off their sites. At a charge of +3, with one unpaired electron and 52% of the atoms' spin on one S, it has 1 O at 1.66 Å, where O had 1 P at 1.50 Å (of which 1 P is now 2.22 Å away), and lies 1.4 Å off the site.", "At a charge of +4 it or the atoms near it can rearrange, but the best such structure that was found didn't come out stable: it has 2 O at 1.64 to 1.67 Å, where O had 1 P at 1.50 Å (of which 1 P is now 2.91 Å away), and lies 1.8 Å off the site.", "At a charge of +1 the defect can capture an electron from the conduction-band bottom, which frees 5.39 eV. The atoms then move, by 3.0 amu^½ Å in mass-weighted distance, and give 1.22 eV to phonons, so the emission peaks at 4.17 eV. Of that relaxation, 0.43 eV is the correction for the cell's size, mostly for the ions' polarisation beyond it. The motion and its forces are only those within the cell. By the forces that set off that motion, the phonons' mean energy is 72 meV, and so the Huang–Rhys factor is 17. That makes the band 0.70 eV wide at half its height in the cold, and 0.74 eV at 300 K. The two states' parabolas cross 3.6 eV up, which is the classical barrier to capture without light. Any error in HSE06's gap passes into these energies. Stiff modes rule the phonons' mean energy, so the Huang–Rhys factor is a lower bound. The electron is taken from its band's edge, though by this method it first traps itself in this crystal, by 0.66 eV, which would lower the zero-phonon line by as much. In our tests in GaN, this method's emission peaks were 0.15 to 0.9 eV too low.", "That near the valence-band top, and at so high a charge, (+3/+2) may not lie in the gap at all, given the error of the correction for the cell's size.", "At a charge of −2, but for the move of the conduction-band bottom to HSE06's, electrons are bound hardly more deeply than in the perfect crystal, if at all, and may lie on the host. So that charge isn't counted. Whether a charge more negative than 0 is stable isn't known, since that turns on an energy that this method can't give.", "These numbers aren't settled, and are only for information. With the Fermi level at the valence-band top, the formation energy came out at 8.16 eV at a charge of −1 and 13.51 eV at −2. Counted from the valence-band top, the runs put the level (0/−2) at 6.22 eV.", "O₂ is taken as no richer than at 1000 K and 1 bar, and all else is at 0 K. With the Fermi level near enough to the valence-band top its energy is below zero, so it would form until it had pushed the Fermi level back.", "The size correction reaches 4.8 eV, so the energy at a charge of +4 and +3 is less sure. The level (+3/+2) lies inside r²SCAN's own valence band, and would leave the gap if it moved with that edge to HSE06's. By this method, the last hole at a charge of +3 is bound hardly more deeply, if at all, than one that traps itself in the perfect crystal, which gains 0.80 eV with its self-interaction avoided. So it may belong or pass to the host, and that charge may not be stable. An electron that might trap itself beside it wasn't sought. Only the nearest neighbours are listed, so longer bonds may be left out. HSE06 often makes so wide a gap too narrow, by a few tenths of an eV or, in the widest, by over 2 eV, so levels may lie further from one edge or both than is given, and one just inside the true gap may be missed. The edges' error also passes into the formation energies of charged states, and of those with a shallow or localised carrier.", "With two or more holes, this defect may have a lower structure than the search found, since the atoms around it can then bond or move in more ways than were tried. So the values that this is likeliest to change aren't given, and the others are for the structures that were found."]}, "run_times": {"this_property": ["Our DFT code, r²SCAN single point (18 atoms, 48 k-points): 9 s on 4 vCPUs (AMD EPYC).", "Our DFT code, HSE06 single point with band energies (18 atoms, 30 k-points, bands at 3 k-points): 57 s on 16 vCPUs (AMD EPYC).", "Our DFT code, r²SCAN single point with band energies (18 atoms, 90 k-points, bands at 4 k-points): 16 s on 4 vCPUs (AMD EPYC).", "Our DFT code, r²SCAN DFPT Γ-point phonons, permittivity and Born charges with their ground state (18 atoms, 48 k-points, further k-points of its own for the field's response): 29 s on 16 vCPUs (AMD EPYC).", "pydefect, finite-size charge corrections, 26 runs: 2 to 3 s each on 4 vCPUs (AMD EPYC), summing to 55 s.", "Our DFT code, r²SCAN single point, 8 runs (72 atoms, 1 k-point): from 17 s to 39 s (spin-polarised, charged cell) on 4 vCPUs (Intel Xeon), summing to 3.4 min.", "Its runs, timed or not, include those on the perfect crystal, and any on an element, but not those behind its hull of competing phases."]}}